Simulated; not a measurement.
{"material": "WSeS on PtSTe", "family": "stacked monolayers of transition-metal dichalcogenides", "design": {"first": "PtSTe", "second": "WSeS"}, "what": "The band offsets of one monolayer on another. The barrier for an electron is the second sheet's conduction edge less the first's, and for a hole the first's valence edge less the second's. Where a sheet's two faces are of different elements, the one named last faces the other sheet. A polar sheet's free structure may be given either way up. No sheet's stability was tested. Structures are Cartesian, in Å.", "method": "Each free sheet is relaxed in r²SCAN+rVV10 within its structure type, after a rough relaxation in PBEsol. Its band edges against the vacuum are HSE06's, with r²SCAN's shift by spin–orbit coupling. A slightly strained common cell, relaxed in r²SCAN+rVV10, adds the dipole that joining makes. It stands for a twisted or incommensurate stack, on which the spacing and binding depend. The sheets' mixing of states and screening of each other are left out, as are excitons, and an alloy is one ordered cell. All is in VASP, without spin polarisation.", "check_against_measurements": {"summary": "Five measured barriers for electrons, all between dichalcogenides of Mo, W or Pt, were missed by 0.07 eV on average, and the difference between two that share a sheet by 0.13 eV, against 0.29 for predicting no change. Three are differences of excitons' energies that neglect their binding, so are probably too small (Baranowski 2017, Catanzaro 2023, Zhao 2024), one is converted from a valence offset (Li 2021, with Goryca 2019's gaps), and the only one from tunnelling spectra was missed by 0.26 eV (Zhang 2025). No polar sheet, no sheet of Zr, Hf or Pd, and no gap or binding energy was checked.", "properties": {"barrier for electrons": {"bar": "missed, with only five measured junctions and four independent changes, where it asks for six of each (their error in a change was 0.13 eV, against 0.29 for predicting none)", "least_change_taken_as_resolved": "0.3 eV"}}, "failed": {"barrier for holes": "an error in a change of 1.12 eV, against a bar of 0.35 and 1.07 for predicting no change, mostly through three doubtful measurements among nine"}}, "caution": "Some of these results are doubtful; see the notes after them.", "first": {"name": "PtSTe", "formula": "PtTeS", "structure_type": "octahedra, like CdI₂", "edges_against_the_facing_vacuum_eV": {"r2SCAN": {"valence": -4.989, "conduction": -3.911}, "HSE06": {"valence": -5.158, "conduction": -3.717}, "HSE06_with_spin_orbit_shift": {"valence": -4.976, "conduction": -3.746}}, "edges_in_this_cell's_zone": ["Γ", "K"], "gap_eV": 1.23, "least_direct_gap_eV": 1.786, "vacuum_rise_from_far_to_facing_side_eV": -1.621, "before_relaxing": {"symbols": ["S", "Pt", "Te"], "cell": [[3.4463, 0.0, 0.0], [-1.72315, 2.984583, 0.0], [0.0, 0.0, 17.243592]], "positions": [[-0.0, 1.989722, 7.0], [0.0, 0.0, 8.359818], [1.72315, 0.994861, 10.243592]]}, "relaxed": {"symbols": ["S", "Pt", "Te"], "cell": [[3.755893, 0.0, 0.0], [-1.877947, 3.252699, 0.0], [0.0, 0.0, 16.6527]], "positions": [[-0.0, 2.168466, 7.0], [-0.0, 0.0, 8.208981], [1.877947, 1.084233, 9.6527]]}}, "second": {"name": "WSeS", "formula": "WSeS", "structure_type": "trigonal prisms, like MoS₂", "edges_against_the_facing_vacuum_eV": {"r2SCAN": {"valence": -5.966, "conduction": -4.127}, "HSE06": {"valence": -6.168, "conduction": -3.981}, "HSE06_with_spin_orbit_shift": {"valence": -5.938, "conduction": -4.034}}, "edges_in_this_cell's_zone": ["K", "K"], "gap_eV": 1.904, "least_direct_gap_eV": 1.904, "vacuum_rise_from_far_to_facing_side_eV": 0.709, "before_relaxing": {"symbols": ["S", "W", "Se"], "cell": [[3.1702, 0.0, 0.0], [-1.5851, 2.745474, 0.0], [0.0, 0.0, 17.387262]], "positions": [[0.0, 1.830316, 7.0], [0.0, 0.0, 8.583144], [0.0, 1.830316, 10.387262]]}, "relaxed": {"symbols": ["S", "W", "Se"], "cell": [[3.237731, 0.0, 0.0], [-1.618866, 2.803957, 0.0], [0.0, 0.0, 17.230382]], "positions": [[-0.0, 1.869305, 7.0], [-0.0, 0.0, 8.529773], [-0.0, 1.869305, 10.230382]]}}, "alignment": "type II, with electrons in WSeS and holes in PtSTe, 1.06 eV apart", "barriers_from_first_into_second_eV": {"electron": -0.173, "hole": 0.847}, "stack": {"principal_strains": [[-0.0023, -0.0023], [0.0023, 0.0023]], "spacing_A": 3.588, "rigid_binding_meV_per_A2": 16.15, "rise_of_second_sheet_by_the_dipole_eV": 0.115, "before_relaxing": {"symbols": ["S", "Pt", "Te", "S", "Pt", "Te", "S", "Pt", "Te", "S", "W", "Se", "S", "W", "Se", "S", "W", "Se", "S", "W", "Se"], "cell": [[6.490447, 0.0, 0.0], [-3.245223, 5.620892, 0.0], [0.0, 0.0, 23.375082]], "positions": [[2.163483, 3.747261, 7.0], [1e-06, 3.747261, 8.208981], [1.081742, 1.87363, 9.6527], [2.163482, -0.0, 7.0], [0.0, 0.0, 8.208981], [-2.163482, 3.74726, 9.6527], [-1.081741, 1.87363, 7.0], [3.245224, 1.873631, 8.208981], [4.326965, -1e-06, 9.6527], [0.31, 2.04363, 13.1447], [-1.312611, 2.980446, 14.674473], [0.31, 2.04363, 16.375082], [3.555224, 2.04363, 13.1447], [1.932612, 2.980446, 14.674473], [3.555224, 2.04363, 16.375082], [-1.312611, 4.854076, 13.1447], [0.31, 0.17, 14.674473], [-1.312611, 4.854076, 16.375082], [1.932613, 4.854076, 13.1447], [3.555224, 0.17, 14.674473], [1.932613, 4.854076, 16.375082]]}, "relaxed": {"symbols": ["S", "Pt", "Te", "S", "Pt", "Te", "S", "Pt", "Te", "S", "W", "Se", "S", "W", "Se", "S", "W", "Se", "S", "W", "Se"], "cell": [[6.490447, 0.0, 0.0], [-3.245223, 5.620892, 0.0], [0.0, 0.0, 23.474998]], "positions": [[2.162737, 3.74786, 7.000031], [-0.000253, 3.74754, 8.211987], [1.087329, 1.873144, 9.657988], [2.162966, -0.000747, 7.000186], [-0.000172, -0.000409, 8.212927], [4.324795, 3.743754, 9.662298], [5.409608, 1.873563, 7.0], [3.245203, 1.873596, 8.208679], [1.078014, 5.624683, 9.661097], [0.305127, 2.045119, 13.253106], [-1.313576, 2.98113, 14.77593], [0.310763, 2.043742, 16.474998], [3.553844, 2.042272, 13.243497], [1.932498, 2.979813, 14.775801], [3.556033, 2.043776, 16.473729], [-1.310864, 4.856241, 13.246943], [0.310628, 0.169991, 14.775868], [-1.311744, 4.854355, 16.474184], [1.934114, 4.85186, 13.249213], [3.556242, 0.169893, 14.77551], [1.933729, 4.854103, 16.474436]]}}, "notes_on_the_results": {"warnings": ["One barrier is too near zero for this method to settle the type of alignment."]}, "run_times": ["r²SCAN+rVV10 relaxation of a free sheet in VASP, on 8×8 k-points (3 atoms): 341 s on 16 vCPUs (Intel Xeon).", "r²SCAN and HSE06 bands of a free sheet in VASP, on 12×12 k-points (3 atoms): 122 s on 16 vCPUs (AMD EPYC).", "r²SCAN bands of a free sheet with spin–orbit coupling in VASP, on 24×24 k-points (3 atoms): 206 s on 16 vCPUs (Intel Xeon).", "r²SCAN+rVV10 relaxation of a free sheet in VASP, on 10×10 k-points (3 atoms): 328 s on 16 vCPUs (Intel Xeon).", "r²SCAN and HSE06 bands of a free sheet in VASP, on 18×18 k-points (3 atoms): 591 s on 16 vCPUs (AMD EPYC).", "r²SCAN bands of a free sheet with spin–orbit coupling in VASP, on 36×36 k-points (3 atoms): 524 s on 16 vCPUs (AMD EPYC).", "r²SCAN+rVV10 search for the stack's spacing in VASP, on 4×4 k-points (21 atoms): 612 s on 16 vCPUs (Intel Xeon).", "r²SCAN+rVV10 relaxation of the stack in VASP, on 4×4 k-points (21 atoms): 538 s on 16 vCPUs (AMD EPYC).", "r²SCAN+rVV10 energy and dipole of the stack in VASP, on 4×4 k-points (21 atoms): 296 s on 16 vCPUs (AMD EPYC).", "r²SCAN+rVV10 energy and dipole of the stack's lower sheet in VASP, on 4×4 k-points (9 atoms): 85 s on 16 vCPUs (AMD EPYC).", "r²SCAN+rVV10 energy and dipole of the stack's upper sheet in VASP, on 4×4 k-points (12 atoms): 214 s on 16 vCPUs (Intel Xeon)."]}